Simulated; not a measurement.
{"formula": "InTiSbO6", "space_group": "P-31c", "property": "effective masses", "method": {"name": "r²SCAN without spin–orbit coupling or phonons, as the bare bands' conductivity masses, averaged over each edge's carriers at 300 K", "program": "The DFT code and BoltzTraP2 26.3.1", "known_error": "We have no test on bands as narrow as its holes', whose masses depend strongly on the functional, and whose real carriers often hop as small polarons, while in our tests the electrons' masses of 12 semiconductors were 8% off HSE06's."}, "notes": ["A carrier's mass is the harmonic mean over directions.", "The distance to the next band is the least at one k-point, among the states within 0.1 eV of the edge.", "Coordinates of k are in the reciprocal axes of the conventional cell.", "The remaining notes are on the crystal's structure and ground state.", "In a wide-gap oxide of Ti, V, Nb, Ta, Mo or W, the gap in r²SCAN is typically 0 to 15% below the measured edge of absorption, by our tests."], "structure": {"cell": {"a": 5.147, "c": 9.165}, "sites": [["In", "2b", 0, 0, 0], ["Ti", "2c", "1/3", "2/3", 0.25], ["Sb", "2d", "2/3", "1/3", 0.25], ["O", "12i", 0.0027, 0.3555, 0.1345]], "relaxed_in": "r²SCAN", "starting_structure": "a calculated one from the Alexandria database"}, "values": {"electron_mass_mₑ": 0.78, "electron_masses_by_direction_mₑ": {"in the ab plane": 0.59, "along c": 2.2}, "electron_density_of_states_mass_mₑ": 0.83, "effective_density_of_conduction_states_at_300_K_per_cm3": 1.9e+19, "conduction_bottom_at": "Γ", "distance_to_the_next_conduction_band_eV": 0.0, "hole_mass_mₑ": 5.1, "hole_masses_by_direction_mₑ": {"in the ab plane": 8.5, "along c": 2.8}, "hole_density_of_states_mass_mₑ": 20, "effective_density_of_valence_states_at_300_K_per_cm3": 2.3e+21, "valence_top_at": "near k = (0.25, 0, 0)", "distance_to_the_next_valence_band_eV": 0.0}, "ground_state": {"method": "r²SCAN", "program": "dft", "energy_above_hull_meV_per_atom": 48, "magnetic_order": "none"}, "run_times": {"this_property": ["r²SCAN single point with band energies, 2 runs (18 atoms, 48 k-points): 8 s (bands at 1 k-point) and 12 s (bands at 40 k-points) on 4 vCPUs (AMD EPYC).", "r²SCAN single point with band energies, 4 runs (18 atoms, 48 k-points): from 15 s (bands at 259 k-points) to 21 s (bands at 320 k-points) on 16 vCPUs (AMD EPYC), summing to 70 s.", "BoltzTraP2, band interpolation and Boltzmann transport (18 atoms, 9 bands, 522 irreducible k-points): 9 s on 4 vCPUs (AMD EPYC).", "Together these used 21 vCPU-minutes."]}}